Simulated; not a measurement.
{"formula": "C16H14CaO8", "space_group": "C2/c", "property": "orbital make-up of the electronic states", "method": {"name": "r²SCAN+rVV10, with Löwdin's projections of the states", "program": "our DFT code", "known_error": "In our tests on 61 crystals, our DFT code and VASP agreed within 0.05 eV on a centre and 1 point on a share nine times in ten, but another choice of orbitals often changes a share by 10 to 60% of itself, and typically moves a centre by 0.1 eV, or by 0.3 for an early metal's d and 0.7 for a metal's p."}, "notes": ["Our DFT code projects the states on free atoms' orbitals, made orthogonal by Löwdin's method, and our own script averages over energy, so counts and shares are approximate.", "A shell's centre is the mean energy of the middle 80% of its filled states, over all its element's atoms, and its marks are the means around their 10% and 90% points. Its count includes its share of the bonds, so a formally empty shell has one too.", "What a shell has below the lowest energy that is counted, as in the 2s bands of N, O and F, is left out, so its count can be short.", "Energies are from the valence-band top, and states are counted down to −12 eV. A shell may have gaps between its marks, so its centre is a mean and needn't be a level. Weight in a distant band can pull a mark far out, and the centre too.", "The shares of the highest filled and the lowest empty state are means over any states that are degenerate with them. Those within 0.3 eV can differ, since a flatter band nearby can outweigh that state.", "The rest of the states lies in shells that aren't named, such as most elements' outer s, or in no orbital, as between the atoms. Most metals' empty p shells aren't projected on, so their neighbours' counts and shares take in part of that weight.", "The empty d shell of Ca is projected on for the shares, and not for the counts.", "The d shell of Ca is wide enough to take in part of the neighbours' states, so its weight in the filled states can be too high.", "The remaining notes are on the crystal's structure and ground state.", "The gap in r²SCAN+rVV10 is typically 20 to 30% too narrow, by our tests."], "structure": {"cell": {"a": 18.269, "b": 11.159, "c": 7.776, "beta": 95.66}, "sites": [["Ca", "4e", 0, 0.0509, 0.25], ["H", "8f", 0.0284, 0.3232, 0.0685], ["H", "8f", 0.074, 0.469, 0.6236], ["H", "8f", 0.0866, 0.1716, 0.5242], ["H", "8f", 0.1273, 0.2127, 0.3661], ["H", "8f", 0.1915, 0.4044, 0.5168], ["H", "8f", 0.2137, 0.1344, 0.7644], ["H", "8f", 0.2368, 0.0487, 0.1425], ["C", "8f", 0.0791, 0.353, 0.0206], ["C", "8f", 0.0855, 0.1525, 0.8835], ["C", "8f", 0.1049, 0.469, 0.0513], ["C", "8f", 0.1177, 0.2738, 0.9243], ["C", "8f", 0.1709, 0.5058, 0.992], ["C", "8f", 0.184, 0.3109, 0.863], ["C", "8f", 0.2106, 0.4264, 0.9008], ["C", "8f", 0.229, 0.2298, 0.7679], ["O", "8f", 0.0569, 0.0958, 0.9991], ["O", "8f", 0.0793, 0.1926, 0.4011], ["O", "8f", 0.0868, 0.1122, 0.7318], ["O", "8f", 0.2186, 0.2352, 0.3039]], "relaxed_in": "r²SCAN+rVV10", "starting_structure": "a measured one from the Crystallography Open Database"}, "values": {"filled_shells": {"H 1s": {"electrons_per_atom": 0.6, "centre_eV": -5.66, "lower_mark_eV": -9.5, "upper_mark_eV": -2.2}, "C 2p": {"electrons_per_atom": 2.7, "centre_eV": -4.56, "lower_mark_eV": -9.4, "upper_mark_eV": -0.7}, "O 2p": {"electrons_per_atom": 4.8, "centre_eV": -3.02, "lower_mark_eV": -6.9, "upper_mark_eV": -0.4}}, "shares_within_0.3_eV_of_the_valence_band_top_percent": {"O 2p": 60, "C 2p": 32, "H 1s": 5, "the rest": 2}, "shares_within_0.3_eV_of_the_conduction_band_bottom_percent": {"C 2p": 75, "O 2p": 22, "the rest": 3}, "shares_of_the_highest_filled_state_percent": {"O 2p": 58, "C 2p": 37, "H 1s": 4, "the rest": 2}, "shares_of_the_lowest_empty_state_percent": {"C 2p": 77, "O 2p": 19, "the rest": 3}}, "ground_state": {"method": "r²SCAN+rVV10", "program": "our DFT code", "energy_above_hull_meV_per_atom": 184, "magnetic_order": "none"}, "notes_on_the_results": {"notes": ["The remaining notes are on the crystal's structure and ground state.", "Its volume ends 6% smaller than in the measured structure from which it began. The calculation leaves out thermal and zero-point expansion."]}, "run_times": {"this_property": ["Our DFT code, r²SCAN+rVV10 single point with density of states, 2 runs (78 atoms, 36 k-points, 252-point k-mesh for the density of states): 2.4 to 2.5 min each on 16 vCPUs (AMD EPYC).", "Of these, the runs added for the analysis of the shells (methods run: r²SCAN+rVV10) used 41 vCPU-minutes.", "Of these, the runs added for the analysis of the band edges (methods run: r²SCAN+rVV10) used 39 vCPU-minutes.", "A calculation may also rest on runs that weren't added for it."]}}